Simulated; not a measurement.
{"formula": "Na3Cr2P3S12", "space_group": "P2_1/c", "property": "band gap", "method": {"name": "HSE06, without phonons or spin–orbit coupling", "program": "dft", "known_error": "In our tests on 44 magnetic insulators of 3d metals, HSE06 missed the measured gap, mostly an edge of absorption, by 0.7 eV on average, and was usually too wide."}, "notes": ["Whether the gap is direct is judged in the zone of the magnetic cell, which is twice as large as the crystal's primitive cell and folds its bands.", "HSE06 can open a false gap in a magnetic chalcogenide, pnictide or intermetallic compound of V, Cr, Fe, Co or Ni that is really a metal, or make a real gap far too wide: in one of our tests three times the measured one.", "Excitations within a partly filled d shell can absorb light far below this gap.", "The remaining notes are on the crystal's structure and ground state.", "r²SCAN can choose the wrong magnetic order, or give one to a crystal that really has none."], "values": {"band_gap_eV": 2.93, "gap_type": "indirect, but nearly direct", "least_direct_gap_eV": 2.95}, "structure": {"cell": {"a": 9.797, "b": 11.287, "c": 19.361, "beta": 116.14}, "sites": [["Na", "4e", 0.2008, 0.0779, 0.1553], ["Na", "4e", 0.205, 0.0875, 0.4509], ["Na", "4e", 0.2955, 0.1174, 0.7969], ["Cr", "4e", 0.2866, 0.7317, 0.2111], ["Cr", "4e", 0.3, 0.7237, 0.4001], ["P", "4e", 0.0277, 0.6379, 0.2484], ["P", "4e", 0.2859, 0.7421, 0.5545], ["P", "4e", 0.4367, 0.1845, 0.6364], ["S", "4e", 0.1115, 0.564, 0.1782], ["S", "4e", 0.1224, 0.5575, 0.3544], ["S", "4e", 0.132, 0.6947, 0.7732], ["S", "4e", 0.1457, 0.6605, 0.5936], ["S", "4e", 0.16, 0.6704, 0.9538], ["S", "4e", 0.1995, 0.1436, 0.3004], ["S", "4e", 0.2122, 0.1943, 0.5907], ["S", "4e", 0.4094, 0.6449, 0.1414], ["S", "4e", 0.4156, 0.6293, 0.5255], ["S", "4e", 0.4563, 0.648, 0.3379], ["S", "4e", 0.4648, 0.6071, 0.7562], ["S", "4e", 0.4794, 0.6154, 0.9343]], "relaxed_in": "r²SCAN", "starting_structure": "a measured one from the Crystallography Open Database"}, "ground_state": {"method": "r²SCAN", "program": "dft", "energy_above_hull_meV_per_atom": 0, "band_gap_eV": 2.15, "magnetic_order": "antiferromagnetic"}, "run_times": {"this_property": ["HSE06 single point with band energies (160 atoms, 2 k-points, bands at 3 k-points, spin-polarised): 9.7 min on 32 vCPUs (Intel Xeon)."]}}